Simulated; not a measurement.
{"formula": "SrIr5Zn7", "space_group": "Imm2", "property": "orbital make-up of the electronic states", "method": {"name": "r²SCAN, with Löwdin's projections of the states", "program": "our DFT code", "known_error": "In our tests on 61 crystals, our DFT code and VASP agreed within 0.05 eV on a centre and 1 point on a share nine times in ten, but another choice of orbitals often changes a share by 10 to 60% of itself, and typically moves a centre by 0.1 eV, or by 0.3 for an early metal's d and 0.7 for a metal's p."}, "notes": ["Our DFT code projects the states on free atoms' orbitals, made orthogonal by Löwdin's method, and our own script averages over energy, so counts and shares are approximate.", "A shell's centre is the mean energy of the middle 80% of its filled states, over all its element's atoms, and its marks are the means around their 10% and 90% points. Its count includes its share of the bonds, so a formally empty shell has one too.", "In our tests against measurement (in arXiv:1505.05245 and arXiv:2007.11150), r²SCAN put the d states of Zn and Cd 1.6 to 3.2 eV too high.", "Energies are from the Fermi level, and states are counted down to −12 eV, or −17 for Zn 3d. A shell may have gaps between its marks, so its centre is a mean and needn't be a level. Weight in a distant band can pull a mark far out, and the centre too.", "Densities of states are of both spins, and are converged to about 5%, except beside narrow peaks and in dips. Those at the Fermi level are averaged over about 0.1 eV, so beside a steep edge they take in its tail.", "The rest of the states lies in shells that aren't named, such as most elements' outer s, or in no orbital, as between the atoms. Most metals' empty p shells aren't projected on, so their neighbours' counts and shares take in part of that weight.", "The empty d shell of Sr is projected on for the shares, and not for the counts.", "The d shell of Sr is wide enough to take in part of the neighbours' states, so its weight at the Fermi level can be too high.", "These states are calculated without spin–orbit coupling, which would split Ir 5d."], "values": {"filled_shells": {"Ir 5d": {"electrons_per_atom": 8.4, "centre_eV": -2.74, "lower_mark_eV": -5.5, "upper_mark_eV": -0.6}, "Zn 3d": {"electrons_per_atom": 10.0, "centre_eV": -7.37, "lower_mark_eV": -7.8, "upper_mark_eV": -6.7}}, "states_at_the_fermi_level_per_eV_per_atom": 0.46, "mean_states_per_eV_per_atom_in_ranges_from_the_fermi_level": {"−1.5 to 0 eV": 0.65, "−0.3 to 0 eV": 0.61, "0 to 0.3 eV": 0.48, "0 to 1.5 eV": 0.39}, "shares_at_the_fermi_level_percent": {"Ir 5d": 60, "Sr 4d": 6, "Zn 3d": 2, "the rest": 32}, "states_at_the_fermi_level_per_eV_per_atom_of_its_element": {"Sr 4d": 0.35, "Ir 5d": 0.72, "Zn 3d": 0.016}}, "structure": {"cell": {"a": 5.488, "b": 8.826, "c": 8.549}, "sites": [["Sr", "2a", 0, 0, 0], ["Ir", "2b", 0, 0.5, 0.2585], ["Ir", "8e", 0.244, 0.2535, 0.7545], ["Zn", "2a", 0, 0, 0.3405], ["Zn", "2a", 0, 0, 0.6598], ["Zn", "2b", 0, 0.5, 0.7353], ["Zn", "4d", 0, 0.2805, 0.5005], ["Zn", "4d", 0, 0.3404, 0.0066]], "relaxed_in": "r²SCAN", "starting_structure": "a calculated one from the Alexandria database"}, "ground_state": {"method": "r²SCAN", "program": "our DFT code", "energy_above_hull_meV_per_atom": 45, "magnetic_order": "none"}, "notes_on_the_results": {"notes": ["Within 1.5 eV of the Fermi level the density of states, per eV and atom and averaged over about 0.1 eV, is highest (0.94) at −0.55 eV. Within 1.5 eV of the Fermi level it is lowest (0.30) at +1.10 eV.", "The remaining notes are on the crystal's structure and ground state.", "Spin–orbit coupling takes the ground state's density of states at the Fermi level from 0.46 to 0.57 per eV per atom."]}, "run_times": {"this_property": ["Our DFT code, r²SCAN single point with density of states, 2 runs (13 atoms, 8×8×8 k-mesh, 14×14×14 k-mesh for the density of states): 1.9 to 2.0 min each on 16 vCPUs (AMD EPYC).", "Of these, the runs added for the analysis of the shells (methods run: r²SCAN) used 32 vCPU-minutes.", "Of these, the runs added for the analysis of the Fermi level (methods run: r²SCAN) used 30 vCPU-minutes.", "A calculation may also rest on runs that weren't added for it."]}}